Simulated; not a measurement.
{"formula": "YMgCo4", "space_group": "F-43m", "property": "magnetic moments under pressure", "method": {"name": "r²SCAN, from cells of slightly less and more volume with the shape and atoms relaxed, at 0 K", "program": "dft", "known_error": "In our tests of r²SCAN on three strongly magnetic metals, the net moment's fall with pressure was within 12% of the measured one in two of them, but three times too small in YFe₂, and in 29 crystals whose d ln m/d ln V was 1 or more, another meta-GGA found no magnetic order in half, and typically differed by a factor of two in the rest."}, "notes": ["The remaining notes are on the crystal's structure and ground state.", "r²SCAN puts the magnetic metals Cr, Fe and Co too low in energy beside many of their compounds, so one that has been made can seem unstable, most of all where that element is among its competing phases.", "r²SCAN can give a metal moments that are too large, or that the real one lacks, and can choose the wrong order."], "caution": "Some of these results are doubtful; see the notes after them.", "values": {"log_moment_slope_with_log_volume": 0.88, "hydrostatic_bulk_modulus_GPa": 120}, "structure": {"cell": {"a": 7.02}, "sites": [["Y", "4a", 0, 0, 0], ["Mg", "4c", 0.25, 0.25, 0.25], ["Co", "16e", 0.6251, 0.6251, 0.6251]], "relaxed_in": "r²SCAN", "starting_structure": "a calculated one from the Open Quantum Materials Database"}, "ground_state": {"method": "r²SCAN", "program": "dft", "energy_above_hull_meV_per_atom": 24, "magnetic_order": "ferromagnetic"}, "notes_on_the_results": {"notes": ["With 2% less and more volume (steps of 0.02 in ln V), and the shape and atoms relaxed, in the same magnetic order, the pressure changes by +2.51 and −2.28 GPa, which is a bulk modulus of 120 GPa.", "The integral of the spin density's size, which is 1.38 μB per atom, changes by −1.77% when squeezed and by +1.75% when stretched, so d ln m/d ln V is 0.88. The net moment changes by −0.098 and +0.103 μB per formula unit.", "Its elastic constants didn't settle whether the structure is mechanically stable, and these results are for it with its symmetry kept."]}, "run_times": {"this_property": ["r²SCAN relaxation in a fixed cell, 3 runs (6 atoms, 1,024 k-points, spin-polarised): from 6 s (1 step) to 10 s (3 steps) on 16 vCPUs (AMD EPYC), summing to 25 s."]}}